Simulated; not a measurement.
{"formula": "CaNbO2N", "space_group": "Pmc2_1", "property": "Raman spectrum", "method": {"name": "harmonic modes at Γ, from force constants, Born charges and Raman tensors by perturbation theory in r²SCAN, with Placzek's formula for a powder's areas at 532 nm and 300 K, off resonance", "program": "The DFT code, with our own scripts for the modes, their symmetries and their areas", "known_error": "In our tests on 40 insulators, half of 110 measured Raman lines were met within 1.4%, and nine in ten within 7%; the line of largest area was the one that is measured strongest in 8 of 10 crystals (whose spectra we took from memory), and no efficiency was set against a measured one."}, "notes": ["Strongest means of largest area. Widths aren't calculated, and a narrow line may stand taller.", "Only a few kinds of bond are examined in naming a mode's motion, so it may also stretch others.", "Stability away from Γ wasn't calculated.", "The remaining notes are on the crystal's structure and ground state.", "The gap in r²SCAN is typically 20 to 30% too narrow, by our tests."], "caution": "Some of these results are doubtful; see the notes after them.", "values": {"lines_allowed_by_symmetry": 57, "strongest_line_cm-1": 262, "strongest_line_percent_of_area": 14, "strongest_line_efficiency_1e-9_per_cm_per_sr": 2200, "total_efficiency_1e-9_per_cm_per_sr": 16000, "lines": [{"frequency_cm-1": 103, "symmetry": "A1", "area_percent_of_strongest": 62, "kinetic_energy_and_motion": "Ca 65%, O 17%"}, {"frequency_cm-1": 112, "symmetry": "B2", "area_percent_of_strongest": 17, "kinetic_energy_and_motion": "Ca 61%, O 28%"}, {"frequency_cm-1": 115, "symmetry": "A2", "area_percent_of_strongest": 6, "kinetic_energy_and_motion": "Nb 79%"}, {"frequency_cm-1": 118, "symmetry": "B1", "area_percent_of_strongest": 6, "kinetic_energy_and_motion": "O 48%, Nb 41%"}, {"frequency_cm-1": 128, "symmetry": "A2", "area_percent_of_strongest": 3, "kinetic_energy_and_motion": "Nb 69%"}, {"frequency_cm-1": 133, "symmetry": "B2", "area_percent_of_strongest": 6, "kinetic_energy_and_motion": "O 46%, Ca 27%"}, {"frequency_cm-1": 136, "symmetry": "B1", "area_percent_of_strongest": 5, "kinetic_energy_and_motion": "Nb 43%, O 24%, Ca 21%"}, {"frequency_cm-1": 142, "symmetry": "A1", "area_percent_of_strongest": 29, "kinetic_energy_and_motion": "Ca 47%, O 31%"}, {"frequency_cm-1": 161, "symmetry": "A2", "area_percent_of_strongest": 1, "kinetic_energy_and_motion": "Ca 69%, O 27%"}, {"frequency_cm-1": 164, "symmetry": "A1", "area_percent_of_strongest": 6, "kinetic_energy_and_motion": "Ca 43%, O 30%, Nb 23%"}, {"frequency_cm-1": 171, "symmetry": "A2", "area_percent_of_strongest": "<1", "kinetic_energy_and_motion": "Ca 67%, Nb 28%"}, {"frequency_cm-1": 174, "symmetry": "B2", "area_percent_of_strongest": 3, "kinetic_energy_and_motion": "Ca 55%, O 21%, Nb 20%"}, {"frequency_cm-1": 180, "symmetry": "B1", "area_percent_of_strongest": 10, "kinetic_energy_and_motion": "Nb 53%, Ca 23%, O 17%"}, {"frequency_cm-1": 204, "symmetry": "B2", "area_percent_of_strongest": 3, "kinetic_energy_and_motion": "Ca 84%, O 15%"}, {"frequency_cm-1": 214, "symmetry": "B1", "area_percent_of_strongest": 2, "kinetic_energy_and_motion": "Ca 80%"}, {"frequency_cm-1": 216, "symmetry": "A1", "area_percent_of_strongest": 31, "kinetic_energy_and_motion": "Ca 79%"}, {"frequency_cm-1": 232, "symmetry": "B2", "area_percent_of_strongest": 4, "kinetic_energy_and_motion": "Ca 79%"}, {"frequency_cm-1": 232, "symmetry": "B1", "area_percent_of_strongest": 10, "kinetic_energy_and_motion": "N 43%, Ca 24%, O 21%"}, {"frequency_cm-1": 233, "symmetry": "A1", "area_percent_of_strongest": 5, "kinetic_energy_and_motion": "Ca 39%, O 31%, Nb 28%"}, {"frequency_cm-1": 244, "symmetry": "A1", "area_percent_of_strongest": 33, "kinetic_energy_and_motion": "O 36%, Ca 24%, Nb 21%"}, {"frequency_cm-1": 247, "symmetry": "A2", "area_percent_of_strongest": 1, "kinetic_energy_and_motion": "O 41%, Ca 28%, N 18%"}, {"frequency_cm-1": 261, "symmetry": "B2", "area_percent_of_strongest": 54, "kinetic_energy_and_motion": "Nb 40%, O 39%, Ca 20%"}, {"frequency_cm-1": 262, "symmetry": "A1", "area_percent_of_strongest": 100, "kinetic_energy_and_motion": "O 55%, Nb 29%"}, {"frequency_cm-1": 274, "symmetry": "B1", "area_percent_of_strongest": 13, "kinetic_energy_and_motion": "Nb 56%, N 22%, O 21%"}, {"frequency_cm-1": 275, "symmetry": "A2", "area_percent_of_strongest": "<1", "kinetic_energy_and_motion": "Nb 52%, N 29%, O 16%"}, {"frequency_cm-1": 284, "symmetry": "A1", "area_percent_of_strongest": 2, "kinetic_energy_and_motion": "O 44%, Ca 36%"}, {"frequency_cm-1": 293, "symmetry": "B2", "area_percent_of_strongest": 6, "kinetic_energy_and_motion": "O 42%, Nb 35%, Ca 23%"}, {"frequency_cm-1": 307, "symmetry": "A1", "area_percent_of_strongest": 12, "kinetic_energy_and_motion": "O 59%, N 22%"}, {"frequency_cm-1": 311, "symmetry": "B2", "area_percent_of_strongest": 17, "kinetic_energy_and_motion": "O 53%, N 23%, Nb 17%"}, {"frequency_cm-1": 321, "symmetry": "A1", "area_percent_of_strongest": 39, "kinetic_energy_and_motion": "O 31%, N 28%, Nb 21%"}, {"frequency_cm-1": 329, "symmetry": "B1", "area_percent_of_strongest": 21, "kinetic_energy_and_motion": "N 46%, O 33%"}, {"frequency_cm-1": 339, "symmetry": "A2", "area_percent_of_strongest": 1, "kinetic_energy_and_motion": "N 40%, Nb 33%, O 22%"}, {"frequency_cm-1": 343, "symmetry": "B2", "area_percent_of_strongest": 3, "kinetic_energy_and_motion": "O 54%, Nb 34%"}, {"frequency_cm-1": 359, "symmetry": "A1", "area_percent_of_strongest": 18, "kinetic_energy_and_motion": "O 60%, N 22%"}, {"frequency_cm-1": 371, "symmetry": "B2", "area_percent_of_strongest": 8, "kinetic_energy_and_motion": "O 48%, Nb 27%, N 21%"}, {"frequency_cm-1": 373, "symmetry": "B1", "area_percent_of_strongest": 4, "kinetic_energy_and_motion": "N 46%, O 38%"}, {"frequency_cm-1": 373, "symmetry": "A2", "area_percent_of_strongest": "<1", "kinetic_energy_and_motion": "N 48%, O 41%"}, {"frequency_cm-1": 385, "symmetry": "B2", "area_percent_of_strongest": "<1", "kinetic_energy_and_motion": "O 61%, N 30%"}, {"frequency_cm-1": 396, "symmetry": "A1", "area_percent_of_strongest": 6, "kinetic_energy_and_motion": "O 87%"}, {"frequency_cm-1": 403, "symmetry": "B2", "area_percent_of_strongest": 7, "kinetic_energy_and_motion": "O 60%, Nb 24%"}, {"frequency_cm-1": 442, "symmetry": "A2", "area_percent_of_strongest": 1, "kinetic_energy_and_motion": "O 69%, N 24%; stretches Nb–O"}, {"frequency_cm-1": 456, "symmetry": "B2", "area_percent_of_strongest": 1, "kinetic_energy_and_motion": "O 67%, N 25%"}, {"frequency_cm-1": 463, "symmetry": "A1", "area_percent_of_strongest": 11, "kinetic_energy_and_motion": "O 75%, N 23%"}, {"frequency_cm-1": 481, "symmetry": "A1", "area_percent_of_strongest": "<1", "kinetic_energy_and_motion": "N 41%, O 28%, Nb 28%"}, {"frequency_cm-1": 482, "symmetry": "B2", "area_percent_of_strongest": 5, "kinetic_energy_and_motion": "O 68%, N 22%"}, {"frequency_cm-1": 489, "symmetry": "A2", "area_percent_of_strongest": 4, "kinetic_energy_and_motion": "O 94%; stretches Nb–O"}, {"frequency_cm-1": 521, "symmetry": "A2", "area_percent_of_strongest": "<1", "kinetic_energy_and_motion": "O 67%, N 32%; stretches Nb–O"}, {"frequency_cm-1": 522, "symmetry": "B1", "area_percent_of_strongest": "<1", "kinetic_energy_and_motion": "O 85%; stretches Nb–O"}, {"frequency_cm-1": 535, "symmetry": "B1", "area_percent_of_strongest": 4, "kinetic_energy_and_motion": "O 87%; stretches Nb–O"}, {"frequency_cm-1": 549, "symmetry": "B2", "area_percent_of_strongest": 15, "kinetic_energy_and_motion": "O 59%, N 40%; stretches Nb–O"}, {"frequency_cm-1": 557, "symmetry": "A1", "area_percent_of_strongest": 64, "kinetic_energy_and_motion": "O 86%; stretches Nb–O"}, {"frequency_cm-1": 575, "symmetry": "A2", "area_percent_of_strongest": 1, "kinetic_energy_and_motion": "O 77%, N 18%; stretches Nb–O"}, {"frequency_cm-1": 705, "symmetry": "B1", "area_percent_of_strongest": 17, "kinetic_energy_and_motion": "N 77%; stretches Nb–N"}, {"frequency_cm-1": 735, "symmetry": "A1", "area_percent_of_strongest": 36, "kinetic_energy_and_motion": "N 84%; stretches Nb–N"}, {"frequency_cm-1": 764, "symmetry": "B1", "area_percent_of_strongest": 18, "kinetic_energy_and_motion": "O 87%; stretches Nb–O"}, {"frequency_cm-1": 941, "symmetry": "A2", "area_percent_of_strongest": "<1", "kinetic_energy_and_motion": "N 74%, O 25%; stretches Nb–N"}, {"frequency_cm-1": 944, "symmetry": "B2", "area_percent_of_strongest": 3, "kinetic_energy_and_motion": "N 85%; stretches Nb–N"}], "optical_modes_by_where_symmetry_allows_them": {"Raman": "13A2", "Raman and infrared": "16A1 + 12B1 + 16B2"}, "mean_electronic_permittivity": 6.21}, "structure": {"cell": {"a": 7.794, "b": 5.575, "c": 5.719}, "sites": [["Ca", "2a", 0, 0.2376, 0], ["Ca", "2b", 0.5, 0.2525, 0.0872], ["Nb", "4c", 0.2547, 0.2632, 0.5567], ["O", "2a", 0, 0.3345, 0.5433], ["O", "2b", 0.5, 0.1537, 0.4954], ["O", "4c", 0.2035, 0.039, 0.222], ["N", "4c", 0.2965, 0.4602, 0.8126]], "relaxed_in": "r²SCAN", "starting_structure": "a calculated one from the Open Quantum Materials Database"}, "ground_state": {"method": "r²SCAN", "program": "dft", "energy_above_hull_meV_per_atom": 2, "magnetic_order": "none"}, "notes_on_the_results": {"notes": ["A spectrum might not resolve the strongest and the line at 261.3 cm⁻¹. As one line, they would have an efficiency of 3349 × 10⁻⁹ per cm and steradian, but only vibrations that symmetry makes equal count as one line here.", "In the vibration at 262 cm⁻¹, with the largest move of an atom taken as 0.1 Å, the first-order changes of length include −0.02 to +0.02 Å for Nb–N (1.86 to 2.11 Å long), −0.04 to +0.07 Å for Nb–O (1.97 to 2.32 Å long, and changing most at 2.32), −0.08 to +0.09 Å for Ca–O (2.31 to 2.72 Å long, and changing most at 2.67) and −0.04 to +0.04 Å for Ca–N (2.51 to 2.83 Å long, and changing most at 2.60).", "For the three strongest lines, the sites with at least 15% of the kinetic energy are: O1 (29%) and Nb (29%) in the A1 line at 262 cm⁻¹; O3 (80%) in the A1 line at 557 cm⁻¹; Ca1 (63%) in the A1 line at 103 cm⁻¹. An element's sites are numbered in the structure's order.", "With a least direct gap of only 2.25 eV in r²SCAN, the Raman strengths are rough, and in our test a gap of 1.2 eV gave ZnO the wrong strongest line. They grow fast as a gap narrows, so any error in the gap shows in them, and a laser of 2.33 eV that is near the real gap, or above it, gives other strengths, by resonance.", "Polar modes are given at their transverse frequencies, with only the Raman area that is scattered within about 15 cm⁻¹ of those. Their longitudinal and oblique waves scatter at other frequencies, up to 984 cm⁻¹, and are left out of the lines, the total and the shares."]}, "run_times": {"this_property": ["r²SCAN DFPT Γ-point phonons, permittivity and Born charges with their ground state (20 atoms, 72 k-points, further k-points of its own for the field's response): 54 s on 16 vCPUs (AMD EPYC).", "r²SCAN DFPT Raman tensors and χ⁽²⁾ with their ground state (20 atoms, 48 k-points, 180-point k-mesh for the density and further k-points of its own for the field's response): 4.4 min on 16 vCPUs (Intel Xeon).", "Together these used 85 vCPU-minutes."]}}